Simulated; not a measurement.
{"formula": "(H3O)Al(H5O2)F5·2H2O", "space_group": "Pc", "property": "band gap", "method": {"name": "HSE06, without phonons or spin–orbit coupling, but for the values that name the coupling", "program": "dft"}, "notes": ["Coordinates of k are in the reciprocal axes of the conventional cell."], "values": {"band_gap_eV": 8.48, "gap_type": "indirect", "valence_top_at": "zone-boundary point k = (0.5, 0.5, 0)", "conduction_bottom_at": "Γ", "least_direct_gap_eV": 8.54, "least_direct_gap_at": "Γ", "band_gap_with_spin_orbit_eV": 8.48}, "structure": {"cell": {"a": 7.798, "b": 3.635, "c": 13.51, "beta": 108.46}, "sites": [["Al", "2a", -0.0009, 0.017, 0.0008], ["O", "2a", 0.1544, 0.3878, 0.7855], ["O", "2a", 0.4704, 0.3087, 0.1751], ["O", "2a", 0.5001, 0.3542, 0.4966], ["O", "2a", 0.5375, 0.3173, 0.8339], ["O", "2a", 0.8506, 0.3864, 0.216], ["H", "2a", 0.1671, 0.2188, 0.7307], ["H", "2a", 0.1678, 0.2412, 0.8497], ["H", "2a", 0.3463, 0.2109, 0.1543], ["H", "2a", 0.3911, 0.2003, 0.4792], ["H", "2a", 0.4849, 0.4365, 0.1142], ["H", "2a", 0.5065, 0.4831, 0.7632], ["H", "2a", 0.5217, 0.4548, 0.8956], ["H", "2a", 0.606, 0.1915, 0.519], ["H", "2a", 0.6623, 0.2133, 0.8515], ["H", "2a", 0.8336, 0.2431, 0.1509], ["H", "2a", 0.8326, 0.2178, 0.2692], ["H", "2a", 1.003, 0.4964, 0.251], ["F", "2a", 0.1501, 0.0231, 0.1316], ["F", "2a", 0.1887, 0.0199, 0.952], ["F", "2a", 0.8067, 0.0243, 0.0477], ["F", "2a", 0.8437, 0.0244, 0.8693], ["F", "2a", 0.9975, 0.4809, 0.4997]], "relaxed_in": "r²SCAN+rVV10", "starting_structure": "a calculated one from the Materials Project"}, "ground_state": {"method": "r²SCAN+rVV10", "program": "dft", "energy_above_hull_meV_per_atom": 0, "band_gap_eV": 7.05, "magnetic_order": "none"}, "notes_on_the_results": {"notes": ["Spin–orbit coupling doesn't change the gap in r²SCAN on this structure, and so is taken not to change HSE06's."], "on_the_method": {"known_error": "In our tests on 19 crystals other than halides to which it gave over 6 eV, HSE06 missed the measured gap, mostly an edge of absorption, by 0.65 eV on average, and was usually too narrow."}}, "run_times": {"this_property": ["HSE06 single point with band energies (46 atoms, 18 k-points, bands at 6 k-points): 47 s on 16 vCPUs (AMD EPYC).", "r²SCAN single point (46 atoms, 24 k-points): 17 s on 4 vCPUs (AMD EPYC).", "r²SCAN single point (46 atoms, 120 k-points): 20 s on 16 vCPUs (AMD EPYC).", "r²SCAN single point with band energies, 2 runs (46 atoms, 24 k-points): 11 s (bands at 10 k-points) and 26 s (bands at 69 k-points) on 16 vCPUs (AMD EPYC).", "r²SCAN+SOC single point with band energies (46 atoms, 24 k-points, with a search for the band edges over many further k-points): 1.9 min on 16 vCPUs (AMD EPYC).", "Together these used 59 vCPU-minutes.", "Of these, the runs added for a study of the band edges with spin–orbit coupling (methods run: r²SCAN, r²SCAN+SOC) used 46 vCPU-minutes.", "A calculation may also rest on runs that weren't added for it."]}}